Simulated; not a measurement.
{"formula": "Cs2MgZnP2", "space_group": "Ibam", "property": "relaxed structure and formation energy", "method": {"name": "r²SCAN+rVV10", "program": "dft", "known_error": "On layered crystals in our tests, it missed measured formation enthalpies by 0.08 eV per atom and volumes by 1.9% on average. Its competing phases and elements may have used any of our builds. Put on one zero, their energies agreed within 0.13 meV per atom in nine of ten, but about one magnetic run in fifty ended in another state."}, "notes": ["The hull is built from a list of measured and predicted phases of these elements, in the same method. Most of those were relaxed by a learned potential and then loosely by DFT, which in a few left the potential's cell as it was.", "Our list of phases has no other structure of this formula, so none was compared."], "caution": "Some of these results are doubtful; see the notes after them.", "values": {"formation_energy_eV_per_atom": -0.667, "energy_above_hull_meV_per_atom": 15, "cohesive_energy_eV_per_atom": 2.69, "band_gap_eV": 1.06, "gap_is_direct": false, "least_direct_gap_eV": 1.08, "density_g_per_cm3": 4.27, "volume_Å3_per_atom": 27.07, "magnetic_order": "none", "dimensions_of_bonding": 2, "is_polar": false, "nearest_neighbours_Å": {"Zn–P": 2.53, "Mg–P": 2.61, "Cs–P": 3.41}, "neighbours": {"Cs": "5 P (4 at 3.41 to 3.58 and 1 at 4.16 Å), 2 Zn at 3.70 Å, 2 Mg at 3.73 Å and 4 Cs (2 at 3.97 and 2 at 3.99 Å) [1 more P at 4.36 Å]", "Mg": "4 P at 2.61 Å and 2 Zn at 3.08 Å [MgP₄ tetrahedron, angles 104 to 118°]", "Zn": "4 P at 2.53 Å, 2 Mg at 3.08 Å and 2 Zn at 3.10 Å [ZnP₄ tetrahedron, angles 104 to 115°]", "P": "2 Zn at 2.53 Å, 2 Mg at 2.61 Å and 5 Cs (4 at 3.41 to 3.58 and 1 at 4.16 Å)"}, "shortest_distances_of_other_pairs_Å": {"Mg–Mg": 3.1}, "lowest_mixture_of_other_formulas": [{"formula": "CsMgP", "space_group": "P4/nmm", "share_of_atoms": 0.5, "formation_energy_eV_per_atom": -0.815, "structure_is_by_analogy": true}, {"formula": "CsZnP", "space_group": "P6_3/mmc", "share_of_atoms": 0.5, "formation_energy_eV_per_atom": -0.549, "structure_is_by_analogy": true}], "energy_above_that_mixture_meV_per_atom": 15}, "structure": {"cell": {"a": 6.154, "b": 17.045, "c": 6.194}, "sites": [["Cs", "8j", 0.2459, 0.3237, 0], ["Mg", "4a", 0, 0, 0.25], ["Zn", "4b", 0.5, 0, 0.25], ["P", "8j", 0.2386, 0.5794, 0]], "relaxed_in": "r²SCAN+rVV10", "before_relaxation": {"source": "a calculated one from the Alexandria database", "space_group": "Ibam", "cell": {"a": 6.195, "b": 18.503, "c": 6.242}, "sites": [["Cs", "8j", 0.2458, 0.3355, 0], ["Mg", "4a", 0, 0, 0.25], ["Zn", "4b", 0.5, 0, 0.25], ["P", "8j", 0.2393, 0.5745, 0]]}}, "notes_on_the_results": {"notes": ["DFT reaches this structure both by itself and after a learned potential has taken the relaxation's first steps. No distortion of lower symmetry was looked for, except any that an order of spins or orbitals brings, so the crystal may be unstable against one.", "Through its 4 P, Mg shares edges with 2 Mg and 2 Zn, and corners with 4 Zn. Through its 4 P, Zn shares edges with 2 Mg and 2 Zn, and corners with 4 Mg. That count leaves out Cs.", "The strongest bonds, judged by their lengths, form layers, and the shortest contact between those is Cs–Cs at 3.97 Å.", "The formation energy is relative to bcc Cs, hcp Mg, hcp Zn and black P (measured enthalpies usually start from red P or else from white P, which lies higher).", "No moments survive from a start with parallel spins.", "The band gap is indirect, from the zone-boundary point k = (0, 1, 0) to Γ. The least direct gap lies at Γ. Here k is in the reciprocal axes of the conventional cell.", "At its size, the gap in r²SCAN+rVV10 is typically 20 to 40% too narrow, by our tests, and can be under half the real one."]}, "run_times": {"relaxation_and_ground_state": ["The learned potential PET-MAD, first guess at the structure, which DFT may not use (12 atoms): 12 s on 4 vCPUs (Intel Xeon).", "r²SCAN+rVV10 single point, 3 runs (12 atoms): from 22 s (32 k-points, spin-polarised) to 30 s (120 k-points) on 4 vCPUs (Intel Xeon), summing to 78 s.", "r²SCAN+rVV10 relaxation, 3 runs (12 atoms): from 20 s (24 k-points, 2 steps) to 32 s (24 k-points, 6 steps) on 4 vCPUs (Intel Xeon), summing to 82 s.", "r²SCAN+rVV10 single point with band energies (12 atoms, 32 k-points, bands at 60 k-points): 10 s on 16 vCPUs (Intel Xeon).", "r²SCAN+rVV10 single point with band energies, 3 runs (12 atoms, 32 k-points): from 14 s (bands at 9 k-points) to 18 s (bands at 7 k-points) on 4 vCPUs (Intel Xeon), summing to 48 s.", "Together these used 17 vCPU-minutes."]}}